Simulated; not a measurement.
{"formula": "PdInBi", "space_group": "Cmcm", "property": "orbital make-up of the electronic states", "method": {"name": "r²SCAN+rVV10, with Löwdin's projections of the states", "program": "our DFT code", "known_error": "In our tests on 61 crystals, our DFT code and VASP agreed within 0.05 eV on a centre and 1 point on a share nine times in ten, but another choice of orbitals often changes a share by 10 to 60% of itself, and typically moves a centre by 0.1 eV, or by 0.3 for an early metal's d and 0.7 for a metal's p."}, "notes": ["Our DFT code projects the states on free atoms' orbitals, made orthogonal by Löwdin's method, and our own script averages over energy, so counts and shares are approximate.", "A shell's centre is the mean energy of the middle 80% of its filled states, over all its element's atoms, and its marks are the means around their 10% and 90% points. Its count includes its share of the bonds, so a formally empty shell has one too.", "Energies are from the Fermi level, and states are counted down to −12 eV, or −17 for In 5s, In 5p, Bi 6s and Bi 6p. A shell may have gaps between its marks, so its centre is a mean and needn't be a level. Weight in a distant band can pull a mark far out, and the centre too.", "Densities of states are of both spins, and are converged to about 5%, except beside narrow peaks and in dips. Those at the Fermi level are averaged over about 0.1 eV, so beside a steep edge they take in its tail.", "The rest of the states lies in shells that aren't named, such as most elements' outer s, or in no orbital, as between the atoms. Most metals' empty p shells aren't projected on, so their neighbours' counts and shares take in part of that weight.", "These states are calculated without spin–orbit coupling, which would split Bi 6p and In 5p."], "structure": {"cell": {"a": 3.329, "b": 18.862, "c": 4.434}, "sites": [["Pd", "4c", 0, 0.0545, 0.25], ["In", "4c", 0, 0.4327, 0.25], ["Bi", "4c", 0, 0.6842, 0.25]], "relaxed_in": "r²SCAN+rVV10", "starting_structure": "a calculated one from the Alexandria database"}, "values": {"filled_shells": {"Pd 4d": {"electrons_per_atom": 9.4, "centre_eV": -3.25, "lower_mark_eV": -4.8, "upper_mark_eV": -1.7}, "In 5s": {"electrons_per_atom": 1.1, "centre_eV": -6.14, "lower_mark_eV": -8.7, "upper_mark_eV": -1.6}, "In 5p": {"electrons_per_atom": 2.0, "centre_eV": -3.68, "lower_mark_eV": null, "upper_mark_eV": -0.7}, "Bi 6s": {"electrons_per_atom": 1.8, "centre_eV": -10.68, "lower_mark_eV": -12.3, "upper_mark_eV": -4.6}, "Bi 6p": {"electrons_per_atom": 3.1, "centre_eV": -2.72, "lower_mark_eV": -6.1, "upper_mark_eV": -0.5}}, "states_at_the_fermi_level_per_eV_per_atom": 0.38, "mean_states_per_eV_per_atom_in_ranges_from_the_fermi_level": {"−1.5 to 0 eV": 0.53, "−0.3 to 0 eV": 0.39, "0 to 0.3 eV": 0.35, "0 to 1.5 eV": 0.3}, "shares_at_the_fermi_level_percent": {"Bi 6p": 47, "In 5p": 24, "Pd 4d": 17, "In 5s": 5, "Bi 6s": 2, "the rest": 5}, "states_at_the_fermi_level_per_eV_per_atom_of_its_element": {"Pd 4d": 0.2, "In 5s": 0.061, "In 5p": 0.27, "Bi 6s": 0.025, "Bi 6p": 0.53}}, "ground_state": {"method": "r²SCAN+rVV10", "program": "our DFT code", "energy_above_hull_meV_per_atom": 67, "magnetic_order": "none"}, "notes_on_the_results": {"notes": ["Part of In 5p lies far down, among the s bands, which pull its lower mark down to −9.1 eV, so that isn't given as a value.", "Within 1.5 eV of the Fermi level the density of states, per eV and atom and averaged over about 0.1 eV, is highest (0.68) at −1.20 eV. Within 1.5 eV of the Fermi level it is lowest (0.26) at +0.60 eV."]}, "run_times": {"this_property": ["Our DFT code, r²SCAN+rVV10 single point with density of states (6 atoms, 968 k-points, 6,000-point k-mesh for the density of states): 26 s on 16 vCPUs (AMD EPYC)."]}}